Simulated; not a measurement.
{"formula": "Sr4Ta2O9", "space_group": "P6_3/m", "property": "spin–orbit splittings at the band edges", "method": {"name": "r²SCAN with spin–orbit coupling", "program": "dft", "known_error": "In our tests on 11 semiconductors with no atom heavier than tellurium, r²SCAN's split-off energies were typically 5% under the measured ones (in Carrier and Wei, arXiv:cond-mat/0403409), while its gaps are usually too narrow, and its spin splittings have had only one test against measurement (Sakano et al., arXiv:1205.3005)."}, "notes": ["The bands, and so the gap, were made self-consistent with spin–orbit coupling, with no atom moved.", "The crystal has an inversion, which with time reversal keeps every level twofold, so no band's spins are split.", "The remaining notes are on the crystal's structure and ground state.", "In a wide-gap oxide of Ti, V, Nb, Ta, Mo or W, the gap in r²SCAN is typically 0 to 15% below the measured edge of absorption, by our tests."], "values": {"r²SCAN_gap_without_the_coupling_eV": 4.88, "r²SCAN_gap_with_the_coupling_eV": 4.85, "valence_top_at": "M", "conduction_bottom_at": "Γ", "valence_spin_splitting_meV": 0, "valence_spin_splitting_coefficient_α_eV_Å": 0, "conduction_spin_splitting_meV": 0, "conduction_spin_splitting_coefficient_α_eV_Å": 0}, "measured": ["Measured on Sr4Ta2O9 (cubic): band gap 4.81 eV (powder)."], "structure": {"cell": {"a": 5.885, "c": 15.69}, "sites": [["Sr", "2a", 0, 0, 0.25], ["Sr", "2b", 0, 0, 0], ["Sr", "4f", "1/3", "2/3", 0.1375], ["Ta", "4f", "1/3", "2/3", 0.6548], ["O", "6h", 0.4495, 0.04, 0.25], ["O", "12i", 0.0823, 0.3506, 0.6029]], "relaxed_in": "r²SCAN", "starting_structure": "a calculated one from the Alexandria database"}, "ground_state": {"method": "r²SCAN", "program": "dft", "energy_above_hull_meV_per_atom": 7, "magnetic_order": "none"}, "notes_on_the_results": {"notes": ["Without the coupling, neither edge is a threefold level that lies clear of the other bands, so no split-off energy is given.", "The remaining notes are on the crystal's structure and ground state.", "The crystal lies 7 meV per atom above another structure of this formula, one from Alexandria in space group P2_1/c."]}, "run_times": {"this_property": ["r²SCAN+SOC single point with band energies (30 atoms, 32 k-points, with a search for the band edges over many further k-points): 19 s on 16 vCPUs (AMD EPYC)."]}}